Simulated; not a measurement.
{"formula": "LaIrAuGe2", "space_group": "P4/nmm", "property": "Bader charges", "method": {"name": "r²SCAN, with Bader's analysis of the density", "program": "our DFT code", "known_error": "In our tests on over 100 crystals, our DFT code's and VASP's mean charges of an element differed by 0.01 e in the median, and by about 0.3 e at most, in perchlorates, where our DFT code's match a calculation with all the electrons."}, "notes": ["Sites are numbered by element in the order of the structure's list, and are given only where an element's atoms differ by 0.05 e or more.", "A Bader charge is not an oxidation state: in a salt it's usually smaller, and in an alloy it also counts how the atoms share the space.", "Our own script averages the atoms' charges, and gives any maximum of the density on a bond between two like atoms of a non-metal or metalloid to those atoms.", "Electrons between the atoms, as in an electride, count as an atom's unless the density has a maximum there.", "The values leave out spin–orbit coupling."], "structure": {"origin_choice": 2, "cell": {"a": 4.433, "c": 10.118}, "sites": [["La", "2c", 0.25, 0.25, 0.258], ["Ir", "2c", 0.25, 0.25, 0.6149], ["Au", "2a", 0.75, 0.25, 0], ["Ge", "2b", 0.75, 0.25, 0.5], ["Ge", "2c", 0.25, 0.25, 0.8525]], "relaxed_in": "r²SCAN", "starting_structure": "a calculated one from the Open Quantum Materials Database"}, "values": {"mean_charges_e": {"La": 1.65, "Ir": -1.26, "Au": -0.69, "Ge": 0.15}, "charges_of_unlike_sites_e": {"Ge1": 0.23, "Ge2": 0.07}, "mean_basin_volumes_Å3": {"La": 21.2, "Ir": 23.1, "Au": 22.6, "Ge": 16.3}}, "ground_state": {"method": "r²SCAN", "program": "our DFT code", "energy_above_hull_meV_per_atom": 0, "magnetic_order": "none"}, "run_times": {"this_property": ["Our DFT code, r²SCAN single point with Bader charges (10 atoms, 432 k-points): 30 s on 4 vCPUs (AMD EPYC)."]}}